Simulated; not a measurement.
{"formula": "SrSc2S4", "space_group": "Pnma", "property": "thermal expansion", "method": {"name": "the quasi-harmonic approximation to first order (Grüneisen's relation), by finite displacements in r²SCAN", "program": "The DFT code for the forces and stresses, with our own scripts for the phonons and their sums", "known_error": "In our test of r²SCAN on 31 insulators without moments, mostly simple and all bonded in three dimensions, the mean coefficient near 300 K was typically 9% from the measured one, and nine in ten were within 20%, while the seven whose axes were compared, all uniaxial, were typically 1 × 10⁻⁶/K off along an axis and 4 at worst, which a crystal that expands more may exceed."}, "notes": ["The phonons are frozen waves at 3 special wavevectors, in supercells of up to 112 atoms, with the crystal pulled and pushed by up to 0.8%.", "The modes and the stiffness are kept as at 0 K, so above 300 K a real crystal's coefficient usually rises further than these do.", "The full quasi-harmonic approximation, which lets the crystal soften as it swells and here, as a simplification, takes each frequency as a straight line in the strain, tends to overshoot in insulators.", "The listed modes are at the volume of 0 K, and their Grüneisen parameters are for pressure from all sides. A single mode's is less sure than a group's, above all at a low frequency.", "Left out are defects, melting and other changes of phase, and any anharmonicity beyond the modes' shift with strain.", "A mean coefficient is over the directions, and at one temperature unless a range is named. The bulk moduli are Reuss's bound. Those at 0 and 300 K are the static lattice's at those temperatures' volumes, so they have only the softening that comes from swelling. The modes are grouped by frequency, and their Grüneisen parameters are weighted by heat capacity. Those, the thermal pressures and any compliances are at the volume of 0 K with zero-point motion, and the mean coefficient is the thermal pressure over three times the modulus there.", "Wavevectors q are in the reciprocal axes of the conventional cell.", "The remaining notes are on the crystal's structure and ground state.", "The gap in r²SCAN is typically 20 to 30% too narrow, by our tests."], "structure": {"cell": {"a": 11.692, "b": 3.793, "c": 13.707}, "sites": [["Sr", "4c", 0.2392, 0.25, 0.1661], ["Sc", "4c", 0.0598, 0.25, 0.3903], ["Sc", "4c", 0.0811, 0.25, 0.9014], ["S", "4c", 0.0863, 0.25, 0.5747], ["S", "4c", 0.2964, 0.25, 0.8398], ["S", "4c", 0.3777, 0.25, 0.5269], ["S", "4c", 0.4721, 0.25, 0.2844]], "relaxed_in": "r²SCAN", "starting_structure": "a measured one from the Crystallography Open Database"}, "values": {"mean_linear_expansion_at_300_K_1e-6_per_K": 11.3, "expansion_by_axis_at_300_K_1e-6_per_K": {"a": 13.2, "b": 11.1, "c": 9.5}, "thermal_pressure_by_axis_at_300_K_MPa_per_K": {"a": 2.5, "b": 2.5, "c": 2.4}, "compliances_at_0_K_per_TPa": {"S11": 9.71, "S22": 8.33, "S33": 9.2, "S12": -1.61, "S13": -2.77, "S23": -2.44}, "mean_linear_expansion_by_temperature_1e-6_per_K": {"100 K": 6.4, "200 K": 10.1, "300 K": 11.3, "400 K": 11.7, "500 K": 11.9, "700 K": 12.1, "1000 K": 12.2, "1300 K": 12.3}, "mean_linear_expansion_from_300_to_1000_K_1e-6_per_K": 12.0, "fully_quasi_harmonic_expansion_at_300_K_1e-6_per_K": 11.8, "mean_gruneisen_parameter_at_300_K": 1.43, "mean_frequency_by_third_of_the_modes_cm-1": {"lowest": 117, "middle": 211, "highest": 293}, "gruneisen_parameter_by_third_of_the_modes": {"lowest": 1.4, "middle": 1.5, "highest": 1.4}, "part_of_mean_expansion_by_third_of_the_modes_1e-6_per_K": {"lowest": 3.8, "middle": 4.0, "highest": 3.4}, "thermal_pressure_at_300_K_MPa_per_K": 2.5, "zero_point_swelling_percent_of_volume": 0.55, "volume_at_300_K_Å3_per_atom": 21.97, "density_at_300_K_g_per_cm3": 3.3, "static_bulk_modulus_GPa": 75, "bulk_modulus_at_0_K_GPa": 74, "bulk_modulus_at_300_K_GPa": 72, "heat_capacity_at_constant_pressure_at_300_K_J_per_K_mol_atoms": 23.1, "specific_heat_at_300_K_J_per_g_K": 0.529, "calculated_wavevectors": [{"at": "q = (0, 0, 1/2)", "percent_of_zone": 25.0, "modes_as_cm-1_and_gruneisen_parameter": [[39, 0.8], [39, 0.8], [45, 1.1], [45, 1.1], [74, 1.3], [74, 1.3], [81, 1.2], [81, 1.2], [88, 1.6], [88, 1.6], [89, 1.4], [89, 1.4], [92, 1.9], [92, 1.9], [107, 0.9], [107, 0.9], [107, 1.7], [107, 1.7], [114, 1.5], [114, 1.5], [121, 1.7], [121, 1.7], [125, 1.3], [125, 1.3], [136, 1.5], [136, 1.5], [140, 2.1], [140, 2.1], [155, 2.0], [155, 2.0], [169, 1.3], [169, 1.3], [183, 1.61], [183, 1.61], [188, 1.3], [188, 1.3], [198, 1.52], [198, 1.52], [209, 2.15], [209, 2.15], [211, 2.35], [211, 2.35], [217, 0.88], [217, 0.88], [219, 1.94], [219, 1.94], [222, 1.37], [222, 1.37], [224, 1.58], [224, 1.58], [230, 1.79], [230, 1.79], [232, 1.7], [232, 1.7], [234, 1.47], [234, 1.47], [240, 1.67], [240, 1.67], [242, 1.41], [242, 1.41], [243, 1.85], [243, 1.85], [251, 1.49], [251, 1.49], [259, 1.72], [259, 1.72], [271, 1.32], [271, 1.32], [291, 1.27], [291, 1.27], [293, 1.38], [293, 1.38], [316, 1.18], [316, 1.18], [329, 1.15], [329, 1.15], [345, 1.01], [345, 1.01], [349, 1.25], [349, 1.25], [353, 0.93], [353, 0.93], [388, 1.06], [388, 1.06]]}, {"at": "q = (0, 1/4, 1/2)", "percent_of_zone": 50.0, "modes_as_cm-1_and_gruneisen_parameter": [[75, 1.6], [75, 1.6], [80, 1.0], [80, 1.0], [92, 1.9], [92, 1.9], [95, 2.3], [95, 2.3], [109, 1.4], [109, 1.4], [112, 0.7], [112, 0.7], [118, 0.9], [118, 0.9], [124, 1.3], [124, 1.3], [126, 0.8], [126, 0.8], [134, 1.5], [134, 1.5], [140, 1.5], [140, 1.5], [155, 1.4], [155, 1.4], [162, 1.4], [162, 1.4], [169, 1.3], [169, 1.3], [170, 1.51], [170, 1.51], [173, 1.48], [173, 1.48], [177, 1.2], [177, 1.2], [185, 1.18], [185, 1.18], [187, 0.94], [187, 0.94], [203, 1.15], [203, 1.15], [211, 1.71], [211, 1.71], [219, 1.39], [219, 1.39], [230, 1.58], [230, 1.58], [233, 1.6], [233, 1.6], [237, 1.69], [237, 1.69], [240, 1.79], [240, 1.79], [246, 1.67], [246, 1.67], [248, 1.54], [248, 1.54], [252, 1.89], [252, 1.89], [255, 1.64], [255, 1.64], [259, 1.49], [259, 1.49], [260, 1.7], [260, 1.7], [265, 1.75], [265, 1.75], [272, 1.54], [272, 1.54], [276, 1.55], [276, 1.55], [292, 1.47], [292, 1.47], [300, 1.35], [300, 1.35], [313, 1.35], [313, 1.35], [319, 0.95], [319, 0.95], [329, 1.19], [329, 1.19], [336, 1.16], [336, 1.16], [359, 0.98], [359, 0.98]]}, {"at": "q = (0, 1/2, 1/2)", "percent_of_zone": 25.0, "modes_as_cm-1_and_gruneisen_parameter": [[93, 2.3], [93, 2.3], [97, 2.5], [97, 2.5], [101, 2.7], [101, 2.7], [102, 2.6], [102, 2.6], [130, 0.4], [130, 0.4], [130, 0.5], [130, 0.5], [137, 0.5], [137, 0.5], [137, 0.6], [137, 0.6], [144, 0.8], [144, 0.8], [146, 1.1], [146, 1.1], [150, 0.5], [150, 0.5], [154, 1.0], [154, 1.0], [158, 1.0], [158, 1.0], [169, 1.4], [169, 1.4], [173, 1.05], [173, 1.05], [175, 1.55], [175, 1.55], [181, 1.42], [181, 1.42], [182, 1.69], [182, 1.69], [206, 1.33], [206, 1.33], [208, 1.35], [208, 1.35], [222, 1.41], [222, 1.41], [226, 1.45], [226, 1.45], [232, 1.7], [232, 1.7], [235, 1.64], [235, 1.64], [240, 1.95], [240, 1.95], [242, 1.96], [242, 1.96], [247, 1.8], [247, 1.8], [250, 1.84], [250, 1.84], [250, 1.68], [250, 1.68], [258, 1.51], [258, 1.51], [266, 1.86], [266, 1.86], [268, 1.62], [268, 1.62], [271, 1.37], [271, 1.37], [272, 1.3], [272, 1.3], [286, 1.46], [286, 1.46], [291, 1.28], [291, 1.28], [297, 1.38], [297, 1.38], [298, 1.14], [298, 1.14], [306, 1.3], [306, 1.3], [313, 1.24], [313, 1.24], [323, 1.28], [323, 1.28], [326, 1.25], [326, 1.25]]}]}, "measured": ["Measured: volume 21.44 Å³/atom (diffraction)."], "ground_state": {"method": "r²SCAN", "program": "dft", "energy_above_hull_meV_per_atom": 0, "magnetic_order": "none"}, "notes_on_the_results": {"notes": ["As a check, a set that samples the zone more coarsely (2 special wavevectors, in supercells of up to 56 atoms) gives a mean coefficient of 11.5 × 10⁻⁶/K and a mean Grüneisen parameter of 1.46, both at 300 K. Along an axis the two sets' coefficients differ by up to 1.0 × 10⁻⁶/K. Both sets were chosen by the learned potentials PET-OMAD and PET-MAD, which give 12.2 and 11.6 × 10⁻⁶/K for the mean coefficient at 300 K, on structures that the potentials relaxed and DFT didn't.", "In the coarser set of wavevectors, the Grüneisen parameters of the groups of modes differ by up to 0.04, and their mean frequencies by up to 2%.", "No mode at these wavevectors has a negative Grüneisen parameter.", "In DFT the crystal has no imaginary mode at the wavevectors that were calculated for these numbers, near the volume that zero-point motion gives it. It is stable throughout the zone in the learned potentials PET-OMAD, PET-MAD and PET-OMat, on structures that the potentials relaxed and DFT didn't.", "A separate calculation of its harmonic spectrum, by frozen waves, found no imaginary mode at its own wavevectors."]}, "run_times": {"this_property": ["The learned potential PET-OMAD, relaxation, and quasi-harmonic phonons in supercells (28-atom unit cell): 5.2 min on 4 vCPUs (Intel Xeon).", "The learned potential PET-MAD, relaxation, and quasi-harmonic phonons in supercells (28-atom unit cell): 8.9 min on 4 vCPUs (Intel Xeon).", "The learned potential PET-OMat, relaxation, and quasi-harmonic phonons in supercells (28-atom unit cell): 5.9 min on 4 vCPUs (Intel Xeon).", "r²SCAN single point, 44 runs (28 atoms, 40 k-points): 47 to 91 s each on 4 vCPUs (Intel Xeon), summing to 44 min.", "r²SCAN single point, 366 runs: from 23 s (56 atoms, 20 k-points) to 3.2 min (112 atoms, 12 k-points) on 16 vCPUs, summing to 7.7 h.", "Together these used 127 vCPU-hours."]}}